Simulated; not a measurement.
{"formula": "SrAu3In6", "space_group": "P2_1/m", "property": "relaxed structure and formation energy", "method": {"name": "r²SCAN", "program": "our DFT code", "known_error": "On alloys and other crystals with few anions or none in our tests, it missed measured formation enthalpies by 0.05 eV per atom and volumes by 1.5% on average. Its competing phases and elements may have used any of our builds. Put on one zero, their energies agreed within 0.13 meV per atom in nine of ten, but about one magnetic run in fifty ended in another state."}, "notes": ["The values with spin–orbit coupling rest on a further run, with no atom moved. All the others leave it out. In our tests on six compounds, our DFT code and VASP differed by 0.01 eV per atom on average in the coupling's effect on the formation energy.", "The hull is built from a list of measured and predicted phases of these elements, in the same method. Most of those were relaxed by a learned potential and then loosely by DFT, which in a few left the potential's cell as it was.", "In our tests the cohesive energies of 22 transition metals missed by 0.4 eV per atom on average, and a compound carries its elements' errors in proportion.", "The states at the Fermi level are averaged over about 0.1 eV.", "A label such as Au1 counts that element's sites, in the structure's order.", "The formation energy is relative to fcc Sr (ferromagnetic in r²SCAN, unlike the real metal; the moments lower that metal by about 8 meV per Sr atom), fcc Au and tetragonal In.", "Our list of phases has no other structure of this formula, so none was compared."], "values": {"formation_energy_eV_per_atom": -0.402, "energy_above_hull_meV_per_atom": 51, "cohesive_energy_eV_per_atom": 3.05, "band_gap_eV": 0.0, "states_at_fermi_level_per_eV_per_atom": 0.4, "unenhanced_sommerfeld_coefficient_mJ_per_K2_per_mol_of_atoms": 0.95, "density_g_per_cm3": 9.34, "volume_Å3_per_atom": 24.32, "magnetic_order": "none", "formation_energy_with_spin_orbit_eV_per_atom": -0.415, "band_gap_with_spin_orbit_eV": 0.0, "states_at_fermi_level_with_spin_orbit_per_eV_per_atom": 0.4, "dimensions_of_bonding": 3, "is_polar": false, "nearest_neighbours_Å": {"Au–In": 2.76, "Sr–In": 3.33}, "neighbours": {"Sr": "10 In at 3.33 to 3.73 Å and 5 Au (2 at 3.40, 2 at 3.41 and 1 at 3.89 Å)", "Au1": "7 In at 2.80 to 2.96 Å and 2 Sr at 3.41 Å", "Au2": "7 In at 2.76 to 2.89 Å and 1 Sr at 3.89 Å", "Au3": "7 In at 2.82 to 3.11 Å and 2 Sr at 3.40 Å", "In1": "4 Au (2 at 2.82, 1 at 2.83 and 1 at 3.04 Å), 5 In (2 at 3.25, 1 at 3.44 and 2 at 3.48 Å) and 3 Sr (1 at 3.49 and 2 at 3.50 Å)", "In2": "4 Au (2 at 2.80 and 2 at 2.87 Å) and 7 In at 3.16 to 3.66 Å", "In3": "3 Au (1 at 2.89 and 2 at 3.11 Å), 5 In (2 at 3.17, 2 at 3.35 and 1 at 3.44 Å) and 1 Sr at 3.73 Å", "In4": "3 Au (2 at 2.76 and 1 at 2.87 Å), 4 In (1 at 3.11, 1 at 3.16 and 2 at 3.35 Å) and 2 Sr at 3.33 Å", "In5": "4 Au (1 at 2.77, 1 at 2.86 and 2 at 2.96 Å), 5 In (1 at 3.20, 2 at 3.25 and 2 at 3.34 Å) and 1 Sr at 3.64 Å", "In6": "3 Au (2 at 2.84 and 1 at 2.88 Å), 6 In at 3.11 to 3.66 Å and 3 Sr (2 at 3.40 and 1 at 3.55 Å)"}, "lowest_mixture_of_other_formulas": [{"formula": "AuIn2", "space_group": "Fm-3m", "share_of_atoms": 0.433, "formation_energy_eV_per_atom": -0.312, "structure_is_from": "the Materials Project"}, {"formula": "Sr4Au9In13", "space_group": "P-6m2", "share_of_atoms": 0.289, "formation_energy_eV_per_atom": -0.555, "structure_is_from": "the Materials Project"}, {"formula": "SrAuIn3", "space_group": "I4mm", "share_of_atoms": 0.278, "formation_energy_eV_per_atom": -0.565, "structure_is_from": "the Materials Project"}], "energy_above_that_mixture_meV_per_atom": 51}, "structure": {"cell": {"a": 10.086, "b": 4.62, "c": 10.441, "beta": 90.1}, "sites": [["Sr", "2e", 0.1004, 0.25, 0.2505], ["Au", "2e", 0.1244, 0.25, 0.6464], ["Au", "2e", 0.4799, 0.25, 0.319], ["Au", "2e", 0.7987, 0.25, 0.9669], ["In", "2e", 0.095, 0.25, 0.9159], ["In", "2e", 0.3919, 0.25, 0.5736], ["In", "2e", 0.4066, 0.25, 0.0514], ["In", "2e", 0.6624, 0.25, 0.7259], ["In", "2e", 0.7398, 0.25, 0.2343], ["In", "2e", 0.8757, 0.25, 0.5113]], "relaxed_in": "r²SCAN", "before_relaxation": {"source": "a calculated one from the Alexandria database", "space_group": "P2_1/m", "cell": {"a": 10.058, "b": 4.704, "c": 10.627, "beta": 93.23}, "sites": [["Sr", "2e", 0.1068, 0.25, 0.2585], ["Au", "2e", 0.1144, 0.25, 0.6542], ["Au", "2e", 0.4913, 0.25, 0.3232], ["Au", "2e", 0.8002, 0.25, 0.9547], ["In", "2e", 0.0906, 0.25, 0.92], ["In", "2e", 0.3755, 0.25, 0.5618], ["In", "2e", 0.4091, 0.25, 0.0524], ["In", "2e", 0.6524, 0.25, 0.7167], ["In", "2e", 0.7397, 0.25, 0.2178], ["In", "2e", 0.8644, 0.25, 0.5033]]}}, "notes_on_the_results": {"notes": ["DFT reaches this structure both by itself and after a learned potential has taken the relaxation's first steps. No distortion of lower symmetry was looked for, except any that an order of spins or orbitals brings, so the crystal may be unstable against one.", "No lower state came from starting with parallel spins."]}, "run_times": {"relaxation_and_ground_state": ["The learned potential PET-MAD, first guess at the structure, which DFT may not use (20 atoms): 12 s on 4 vCPUs (Intel Xeon).", "Our DFT code, r²SCAN single point, 2 runs (20 atoms, 24 k-points, spin-polarised): 37 to 38 s each on 4 vCPUs (Intel Xeon).", "Our DFT code, r²SCAN single point, 4 runs (20 atoms): from 9 s (72 k-points, spin-polarised, light settings) to 41 s (192 k-points) on 16 vCPUs, summing to 83 s.", "Our DFT code, r²SCAN relaxation, 4 runs (20 atoms): from 23 s (36 k-points, 5 steps) to 47 s (84 k-points, 9 steps) on 16 vCPUs, summing to 2.4 min.", "Our DFT code, r²SCAN single point with band energies (20 atoms, 90 k-points, bands at 159 k-points): 81 s on 16 vCPUs (Intel Xeon).", "Our DFT code, r²SCAN single point with density of states (20 atoms, 48 k-points, 384-point k-mesh for the density of states): 34 s on 16 vCPUs (AMD EPYC).", "Our DFT code, r²SCAN+SOC single point with density of states (20 atoms, 48 k-points, 384-point k-mesh for the density of states): 2.5 min on 16 vCPUs (Intel Xeon).", "Together these used 2.3 vCPU-hours."]}}